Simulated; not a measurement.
{"formula": "Rh2ZnAl", "space_group": "Fm-3m", "property": "optical response and colour of a metal", "method": {"name": "r²SCAN", "program": "dft", "known_error": "In our tests on 21 metals, its reflectance near 633 nm missed the measured one by 4 percentage points in the median, but by 19 to 28 in copper, TiN and AuAl₂, and in an earlier test by 38 in VN."}, "notes": ["The spectrum is that of independent particles, without local fields or spin–orbit coupling. The free electrons' damping isn't calculated, but taken as 0.1 eV. The transitions between bands are smeared by 0.1 eV, and their lifetimes, which would smooth peaks and dips, are left out.", "A reflectance is a flat surface's at normal incidence, and the colour is that of its mirror reflection in daylight. They and ε are means over polarisations. The film is free-standing and has that mean ε, and the sunlight is AM1.5G. The sphere is far smaller than the wavelength, and a value for a range is a mean over photon energy.", "The lowest plasmon is taken as the first energy at which ε₁ rises through zero with an ε₂ under 2, or under 5 if that zero is sharp. The strongest peak of energy loss can lie far higher. Over 8 eV ε₁ often grazes zero, so the plasmon can be many eV wide, and another zero could have counted. Its energy hasn't been tested against measurement."], "structure": {"cell": {"a": 5.956}, "sites": [["Rh", "8c", 0.25, 0.25, 0.25], ["Zn", "4a", 0, 0, 0], ["Al", "4b", 0.5, 0.5, 0.5]], "relaxed_in": "r²SCAN", "starting_structure": "a calculated one from the Open Quantum Materials Database"}, "values": {"unscreened_plasma_energy_of_free_electrons_eV": 6.19, "lowest_plasmon_eV": 19.88, "interband_onset_eV": null, "reflectance_percent": {"450 nm": 52, "550 nm": 50, "633 nm": 51, "650 nm": 52}, "permittivity_at_633_nm": {"ε1": -0.89, "ε2": 16}, "interband_ε2": {"0.5 eV": 12, "0.75 eV": 13, "1 eV": 15, "1.25 eV": 14, "1.5 eV": 15, "2 eV": 15, "3 eV": 11, "5 eV": 3.7}, "plasmonic_quality_−ε1/ε2_at_633_nm": 0.06, "colour_CIELAB": {"L*": 76, "a*": 1, "b*": -1, "C*": 1}, "sunlight_absorbed_by_an_opaque_piece_percent": 41, "daylight_through_a_10_nm_film_percent": 29, "absorption_of_a_small_sphere_in_water_um2_per_um3": {"400 to 700 nm": 18, "700 to 1350 nm": 7.7}, "mean_interband_ε2_from_800_to_2500_nm": 14}, "ground_state": {"method": "r²SCAN", "program": "dft", "energy_above_hull_meV_per_atom": 7, "magnetic_order": "none"}, "notes_on_the_results": {"notes": ["The mean ε₁ first rises through zero at 2.15 eV, but with an ε₂ of 15 that is too damped to count as a plasmon. The lowest zero that is sharp, or has little loss, is the plasmon at 19.88 eV.", "Up to 8 eV, the mean ε₂ of the transitions between bands has local peaks of 16 at 1.7 eV and 9.8 at 6.1 eV. It is already over 1 at 0.3 eV, the lowest energy that is looked at, so no onset is given. A clear window, in which it stays under 1 just above the plasmon, is looked for only where the plasmon lies under 5 eV.", "Between 0.5 and 5 eV, a small sphere of it in water absorbs with its most prominent peak at 4.60 eV, where its cross-section for each volume is 73 μm² per μm³ and ε is −0.51 + 4.8i. The sphere's plasmon needs ε₁ near −3.5 and a small ε₂.", "The remaining notes are on the crystal's structure and ground state.", "The crystal lies 7 meV per atom above another structure of this formula, one from OQMD in space group P4/mmm."]}, "run_times": {"this_property": ["r²SCAN single point with independent-particle optics (4 atoms, 10×10×10 k-mesh, 53 bands, k·p interpolation between the k-points): 20 s on 4 vCPUs (AMD EPYC)."]}}